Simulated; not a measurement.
{"formula": "Tl3CeF7", "space_group": "Cm", "property": "Bader charges", "method": {"name": "r²SCAN, with Bader's analysis of the density", "program": "our DFT code", "known_error": "In our tests on over 100 crystals, our DFT code's and VASP's mean charges of an element differed by 0.01 e in the median, and by about 0.3 e at most, in perchlorates, where our DFT code's match a calculation with all the electrons."}, "notes": ["A Bader charge is not an oxidation state: in a salt it's usually smaller, and in an alloy it also counts how the atoms share the space.", "Our own script averages the atoms' charges, and gives any maximum of the density on a bond between two like atoms of a non-metal or metalloid to those atoms.", "The values leave out spin–orbit coupling.", "The remaining notes are on the crystal's structure and ground state.", "Without spin–orbit coupling, the gap in r²SCAN of a halide of Tl or Pb is typically about 10% too narrow.", "With spin–orbit coupling a gap in r²SCAN is usually too narrow, so it needn't be nearer the real one than the gap without."], "values": {"mean_charges_e": {"Tl": 0.89, "Ce": 2.62, "F": -0.76}, "mean_basin_volumes_Å3": {"Tl": 30.2, "Ce": 15.5, "F": 15.9}}, "structure": {"cell": {"a": 8.469, "b": 8.418, "c": 7.039, "beta": 118.34}, "sites": [["Tl", "2a", 0, 0, 0], ["Tl", "4b", 0.0114, 0.2478, 0.4747], ["Ce", "2a", 0.4594, 0, 0.9393], ["F", "2a", 0.1537, 0, 0.7662], ["F", "2a", 0.3745, 0, 0.1943], ["F", "2a", 0.6051, 0, 0.7441], ["F", "4b", 0.1483, 0.326, 0.1605], ["F", "4b", 0.3731, 0.2278, 0.7479]], "relaxed_in": "r²SCAN", "starting_structure": "a calculated one from the Alexandria database"}, "ground_state": {"method": "r²SCAN", "program": "our DFT code", "energy_above_hull_meV_per_atom": 0, "magnetic_order": "none"}, "run_times": {"this_property": ["Our DFT code, r²SCAN single point with Bader charges (11 atoms, 175 k-points): 56 s on 4 vCPUs (Intel Xeon)."]}}